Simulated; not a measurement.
{"formula": "KSc2F7", "space_group": "Cmmm", "property": "phonon spectrum", "method": {"name": "harmonic phonons by finite displacements in r²SCAN", "program": "Our DFT code for the forces and phonopy 4.13 for the interpolation, with our own scripts for the force constants and sums", "known_error": "In our tests of r²SCAN, 11 of 136 crystals with a measured structure had an imaginary mode, and in 7 crystals whose lowest mode was at 20i to 73i cm⁻¹, VASP's lay within 9 cm⁻¹ of it."}, "notes": ["The force constants are from frozen waves at 8 distinct wavevectors, on a superlattice that is at least 13 Å across.", "The LO–TO splitting is from Born charges and ε∞ found by perturbation theory in our DFT code with r²SCAN.", "The optical frequencies at Γ are without the shift of the longitudinal modes.", "The zone's boundary is listed only where a wave doubles the cell.", "The dispersion's lines are in the reciprocal axes of the conventional cell, and run from Γ up to the wave that doubles the primitive cell. A point with * is interpolated, which is least sure for the lowest branches, and can make a real mode imaginary. At ζ = 0 the longitudinal modes have their shift for that direction.", "A negative frequency is an imaginary one.", "Wavevectors q are in the reciprocal axes of the conventional cell. After ≡ comes the shortest equivalent one.", "The remaining notes are on the crystal's structure and ground state.", "The gap of a halide in r²SCAN is typically 25 to 35% too narrow, by our tests."], "caution": "Some of these results are doubtful; see the notes after them.", "values": {"has_imaginary_modes": true, "most_imaginary_frequency_cm-1": -40, "most_imaginary_at": "q = (1/2, 1/2, 1/2)", "highest_frequency_cm-1": 651, "optical_frequencies_at_gamma_cm-1": [84, 92, 107, 109, 121, 135, 145, 155, 159, 163, 177, 191, 207, 247, 302, 324, 334, 364, 379, 381, 383, 395, 447, 476, 478, 483, 545], "highest_longitudinal_frequency_at_gamma_cm-1": 651, "frequencies_at_zone_boundary_cm-1": {"q = (1/2, 1/2, 1/2)": [-40, 57, 81, 98, 103, 106, 108, 120, 138, 191, 209, 215, 228, 239, 241, 243, 246, 309, 344, 366, 398, 409, 423, 425, 432, 445, 466, 483, 580, 595], "q = (0, 0, 1/2)": [-26, 27, 51, 71, 78, 98, 110, 115, 145, 169, 191, 207, 212, 217, 252, 297, 317, 322, 348, 371, 376, 377, 391, 394, 443, 465, 465, 469, 581, 587], "q = (1, 0, 0) ≡ (0, 1, 0)": [-7, 57, 71, 82, 100, 104, 119, 132, 146, 154, 158, 163, 176, 180, 183, 219, 235, 240, 269, 350, 353, 370, 388, 462, 472, 476, 478, 484, 537, 545], "q = (1, 0, 1/2) ≡ (0, 1, 1/2)": [20, 29, 85, 96, 106, 106, 113, 129, 146, 167, 180, 199, 200, 211, 251, 254, 266, 340, 348, 360, 362, 403, 428, 446, 453, 461, 465, 466, 577, 590], "q = (1/2, 1/2, 0)": [49, 78, 80, 81, 97, 101, 112, 131, 140, 148, 149, 150, 176, 222, 225, 227, 233, 253, 265, 315, 362, 387, 418, 432, 457, 475, 477, 477, 515, 586]}, "dispersion_cm-1": {"(ζ, 0, 0)": {"ζ = 0": [0, 0, 0, 92, 101, 107, 109, 121, 135, 145, 155, 159, 174, 177, 191, 219, 247, 302, 334, 360, 364, 381, 383, 395, 447, 476, 478, 483, 545, 562], "ζ = 1/2*": [41, 79, 87, 90, 94, 106, 113, 123, 131, 147, 151, 153, 185, 201, 220, 229, 249, 253, 275, 309, 357, 391, 419, 425, 455, 476, 477, 479, 553, 555], "ζ = 1": [-7, 57, 71, 82, 100, 104, 119, 132, 146, 154, 158, 163, 176, 180, 183, 219, 235, 240, 269, 350, 353, 370, 388, 462, 472, 476, 478, 484, 537, 545]}, "(0, ζ, 0)": {"ζ = 0": [0, 0, 0, 84, 92, 107, 121, 135, 141, 145, 155, 159, 163, 177, 191, 207, 247, 302, 324, 334, 364, 379, 381, 395, 447, 476, 478, 483, 508, 606], "ζ = 1/2*": [32, 47, 60, 82, 88, 104, 113, 132, 144, 151, 158, 162, 164, 178, 191, 194, 244, 286, 293, 335, 365, 370, 389, 425, 461, 476, 478, 481, 520, 586], "ζ = 1": [-7, 57, 71, 82, 100, 104, 119, 132, 146, 154, 158, 163, 176, 180, 183, 219, 235, 240, 269, 350, 353, 370, 388, 462, 472, 476, 478, 484, 537, 545]}, "(0, 0, ζ)": {"ζ = 0": [0, 0, 0, 84, 98, 107, 109, 126, 135, 145, 155, 159, 163, 177, 191, 207, 297, 302, 324, 334, 364, 379, 381, 383, 395, 447, 476, 483, 545, 651], "ζ = 1/4*": [46, 52, 54, 81, 83, 97, 108, 118, 137, 166, 171, 185, 204, 207, 226, 284, 300, 324, 324, 355, 359, 378, 379, 383, 395, 445, 472, 478, 578, 638], "ζ = 1/2": [-26, 27, 51, 71, 78, 98, 110, 115, 145, 169, 191, 207, 212, 217, 252, 297, 317, 322, 348, 371, 376, 377, 391, 394, 443, 465, 465, 469, 581, 587]}}, "density_of_states": {"bin_width_cm-1": 40, "percent_of_modes": [1, 8, 14, 10, 9, 9, 5, 6, 7, 6, 7, 9, 3, 1, 4, 1, 0], "percent_imaginary": 0.7}, "mean_frequency_cm-1": null, "zero_point_energy_meV_per_atom": null, "vibrational_entropy_J_per_K_mol_atoms": null, "isochoric_heat_capacity_J_per_K_mol_atoms": null}, "structure": {"cell": {"a": 6.525, "b": 10.59, "c": 4.043}, "sites": [["K", "2a", 0, 0, 0], ["Sc", "4j", 0, 0.3068, 0.5], ["F", "2c", 0.5, 0, 0.5], ["F", "4i", 0, 0.2968, 0], ["F", "8q", 0.1893, 0.1444, 0.5]], "relaxed_in": "r²SCAN", "starting_structure": "a calculated one from the Materials Project"}, "ground_state": {"method": "r²SCAN", "program": "our DFT code", "energy_above_hull_meV_per_atom": 0, "magnetic_order": "none"}, "notes_on_the_results": {"notes": ["There are imaginary modes at 3 of the 8 wavevectors that were calculated. The lowest calculated mode is 40i cm⁻¹ at q = (1/2, 1/2, 1/2). It has 93% of its kinetic energy on F. F moves furthest. So the crystal would distort at 0 K, unless zero-point motion prevents it. Heat can make such a structure stable, which harmonic phonons can't show.", "The sums over the modes don't count as values, since they need every mode to be real. With every imaginary mode, which is 0.7% of all, taken as a real one of the same size, the sums over the zone give a mean frequency of 269 cm⁻¹, a zero-point energy of 50.0 meV per atom, and at 298 K an entropy of 26.0 and a heat capacity of 21.1 J/(K·mol of atoms)."]}, "run_times": {"this_property": ["Our DFT code, r²SCAN single point, 13 runs (10 atoms, 128 k-points): 15 to 27 s each on 4 vCPUs (AMD EPYC), summing to 4.5 min.", "Our DFT code, r²SCAN single point, 53 runs: from 10 s (20 atoms, 4×4×4 k-mesh) to 34 s (40 atoms, 32 k-points) on 16 vCPUs (AMD EPYC), summing to 16 min.", "Our DFT code, r²SCAN DFPT permittivity and Born charges with their ground state (10 atoms, 72 k-points, further k-points of its own for the field's response): 9 s on 16 vCPUs (AMD EPYC).", "phonopy, phonon spectrum and thermal properties from given force constants (10 atoms): 3 s on 4 vCPUs (AMD EPYC).", "phonopy, phonon density of states from given force constants (10 atoms): 2 s on 4 vCPUs (AMD EPYC).", "phonopy, phonon dispersion from given force constants (10 atoms): 2 s on 4 vCPUs (AMD EPYC).", "Together these used 4.5 vCPU-hours."]}}